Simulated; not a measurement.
{"material": "AlN with Mg on 16.7% of the cation sites and Si on 16.7% of the cation sites, stress-free", "series": ["AlN with 8 Mg on cation sites and 8 X on cation sites, in a cell of 48 formula units, stress-free: the element X changes", "AlN with n Mg on cation sites and n Si on cation sites, in a cell of 48 formula units, stress-free: the number n changes", "AlN with 8 X on cation sites and 8 Si on cation sites, in a cell of 48 formula units, stress-free: the element X changes"], "method": "Plane-wave PAW DFT in our DFT code, with static nuclei, in a neutral periodic cell of 48 formula units, Al32Mg8Si8N48. Structures were searched with the learned potential PET-MAD, which also proposed the steps, and relaxed on r²SCAN+rVV10's forces at the k-point (¼, ¼, ¼). Values in r²SCAN, PBEsol and LDA are each relaxed again in that functional, on its own lattice, and HSE06's are single points on the r²SCAN+rVV10 structures. Energies, gaps and charges are taken on four k-points that include Γ, after a search for lower electronic states, which also tries spin in the main method, and in the others if the gap is narrow. A gap is between the last filled and the first empty level there, a defect's included. The smooth cutoff is centred at 570 eV, or 510 eV in HSE06. The cell's size and c/a are free, and it keeps its hexagonal shape. The cations are in one fixed quasi-random arrangement. Coordinations are Hoppe's effective ones, with their weighted bond lengths. The dopants' and vacancies' sites aren't searched again in the reversed state, so it can differ in energy. Uniform reversal is a climbing elastic band on which the columns of atoms along c are held in step. The atoms are otherwise free. A barrier is its top over the starting state. That top wasn't tested for a second unstable direction, so a lower way may lie beside it. The polarisation is half the charge that a reversal moves along c, by Berry phases. Those phases, and the images' and the reversed state's energies, are at (¼, ¼, ¼). The steepest slope is the field along c at which the band's own path would run downhill throughout. Nothing is relaxed in a field, so it only estimates the intrinsic coercive field. Real films switch by nuclei and moving walls, at lower fields. The free path holds no atoms, and its barrier depends on the cell's size. It was searched with PET-MAD, on which its way between the saddles rests. The other methods have only the saddle that is highest in the main one.", "known_errors": ["The checks against measurements give mean differences, for r²SCAN+rVV10 unless another method is named. Our marks were set beforehand. A value's is in brackets, and changes between compositions or stresses have to be within 50% of their size, with 80% going the right way.", "The polarisation, against the remanent one of AlScN, AlBN, AlYN, AlGdN, GaScN and ZnMgO films: 7% off on 15 values (mark 10%); the changes are 37% off; 6 of 6 go the right way. This met our marks.", "The steepest slope of a uniform reversal's energy against its polarisation, in stress-free cells, against alloy films' coercive fields: 4.0 times as large on 9 values (mark 50%). This missed our marks. In clamped AlScN it's 6 times. Films switch by nuclei and moving walls.", "That slope's relative changes, against those of coercive fields: the changes are 39% off; 12 of 14 go the right way. This met our marks.", "Barriers have no measured values. Other dopants weren't checked, nor the effects of vacancies.", "VASP's r²SCAN+rVV10 differs by 1% on 6 barriers (of 228 meV per formula unit on average).", "In undoped crystals, on 24 barriers (of 409 meV per formula unit on average), the differences from the RPA are 3% for r²SCAN+rVV10, 4% for r²SCAN, 8% for PBEsol, 4% for LDA and 2% for HSE06.", "The free path is searched twice, the second time harder, and the lower sound one is kept. ", "Our DFT code warns that the Berry phases' mesh is coarse, but 2×2×4 k-points changed 7 polarisations by 0.2% at most.", "Another quasi-random arrangement of the dopants changed 12 uniform barriers by 4% on average, and 19 meV per formula unit at most."], "starting_state": {"r²SCAN+rVV10": {"a_A": 3.116, "c_A": 4.983, "c_over_a": 1.599, "mean_u": 0.3819, "least_and_most_buckling_of_a_column_A": [0.43, 0.71], "volume_per_cation_site_A3": 20.96, "by_element": {"Al": {"coordination": 3.9, "bond_A": 1.884, "bader_charge_e": 2.5}, "Mg": {"coordination": 3.9, "bond_A": 2.029, "bader_charge_e": 1.7}, "Si": {"coordination": 3.9, "bond_A": 1.769, "bader_charge_e": 3.15}, "N": {"coordination": 3.7, "bond_A": 1.87, "bader_charge_e": -2.47}}}, "gap_eV": {"r²SCAN+rVV10": 3.49, "HSE06": 4.29}}, "uniform_reversal": {"by the layered hexagonal structure": {"motion": "Each buckled layer flattens, and buckles the other way.", "barrier_meV_per_formula_unit": {"r²SCAN+rVV10": 243.5, "r²SCAN": 253.5, "PBEsol": 207.0, "LDA": 203.5, "HSE06": 242.0}, "polarisation_uC_per_cm2": {"r²SCAN+rVV10": 134.5, "r²SCAN": 134.2, "PBEsol": 133.4, "LDA": 135.6}, "steepest_slope_as_a_field_there_and_back_MV_per_cm": {"r²SCAN+rVV10": [33.2, 33.1], "r²SCAN": [34.7, 33.9], "PBEsol": [28.6, 29.0], "LDA": [29.3, 29.2]}, "reversed_state's_energy_meV_per_formula_unit": {"r²SCAN+rVV10": 1.0, "r²SCAN": 1.1, "PBEsol": 0.8, "LDA": 0.6}, "r²SCAN+rVV10": {"anions'_mean_travel_against_the_cations_A": 1.177, "effective_charge_of_an_anion_over_that_travel_e": -2.99, "images": {"charge_switched_uC_per_cm2": [0.0, 8.1, 21.0, 41.2, 70.9, 110.3, 134.7, 160.3, 199.5, 228.8, 248.8, 261.3, 269.0], "energy_meV_per_formula_unit": [0.0, 19.2, 74.4, 152.2, 220.1, 243.2, 241.9, 243.7, 219.3, 149.8, 72.0, 18.7, 1.0], "largest_force_left_eV_per_A": 0.06}}, "top": {"r²SCAN+rVV10": {"a_A": 3.288, "c_A": 4.2, "c_over_a": 1.278, "mean_u": 0.521, "least_and_most_buckling_of_a_column_A": [-0.11, -0.06], "volume_per_cation_site_A3": 19.66, "by_element": {"Al": {"coordination": 4.4, "bond_A": 1.933, "bader_charge_e": 2.52}, "Mg": {"coordination": 4.7, "bond_A": 2.057, "bader_charge_e": 1.71}, "Si": {"coordination": 4.2, "bond_A": 1.817, "bader_charge_e": 3.15}, "N": {"coordination": 4.2, "bond_A": 1.92, "bader_charge_e": -2.49}}}, "gap_eV": {"r²SCAN+rVV10": 3.38, "HSE06": 4.14}}}}, "lowest_free_path_found": {"search": "PET-MAD relaxed 10 paths, towards 1 reversed state. The one that was kept, by its r²SCAN+rVV10 top, began as the route by the layered hexagonal structure, taken by single columns. It has 20 high summits in PET-MAD, of which r²SCAN+rVV10 refined 1.", "barrier_meV_per_formula_unit": {"r²SCAN+rVV10": 83.1, "r²SCAN": 79.9, "PBEsol": 80.6, "LDA": 83.4, "HSE06": 79.9}, "r²SCAN+rVV10": {"barrier_eV_per_cell": 3.99, "barrier_over_the_lowest_uniform_one": 0.34, "columns_at_the_top": {"under a fifth of the way": 16, "on their way": 1, "over four fifths of the way": 7}}, "top": {"r²SCAN+rVV10": {"a_A": 3.127, "c_A": 5.033, "c_over_a": 1.609, "mean_u": 0.4554, "least_and_most_buckling_of_a_column_A": [-0.74, 0.72], "volume_per_cation_site_A3": 21.32, "by_element": {"Al": {"coordination": 3.8, "bond_A": 1.881, "bader_charge_e": 2.5}, "Mg": {"coordination": 3.9, "bond_A": 2.026, "bader_charge_e": 1.7}, "Si": {"coordination": 3.9, "bond_A": 1.767, "bader_charge_e": 3.15}, "N": {"coordination": 3.7, "bond_A": 1.867, "bader_charge_e": -2.47}}}, "gap_eV": {"r²SCAN+rVV10": 3.56, "HSE06": 4.33}}}, "changes": {"from": "AlN, stress-free", "the barrier to uniform reversal by the layered hexagonal structure, in meV per formula unit": {"r²SCAN+rVV10": 17.3, "r²SCAN": 18.7, "PBEsol": 12.5, "LDA": 9.4, "HSE06": 18.4, "methods_agree_on_the_sign": "yes"}, "the barrier on the lowest free path found, in meV per formula unit": {"r²SCAN+rVV10": -11.9, "r²SCAN": -11.5, "PBEsol": -11.9, "LDA": -12.6, "HSE06": -12.1, "methods_agree_on_the_sign": "yes"}, "the polarisation that reverses by the layered hexagonal structure, in μC/cm²": {"r²SCAN+rVV10": -0.5, "r²SCAN": -0.5, "PBEsol": -0.4, "LDA": -0.4, "methods_agree_on_the_sign": "yes"}}, "r²SCAN+rVV10_structure_at_the_top_by_the_layered_hexagonal_structure": {"cell_A": [[9.864, 0.0, 0.0], [0.0, 11.389, 0.0], [0.0, 0.0, 8.401]], "fractional_positions": {"Al": "0.0016 0.9964 0.9651; 0.1677 0.2506 0.9690; 0.0031 0.1641 0.2153; 0.9982 0.9955 0.4641; 0.1690 0.2486 0.4593; 0.0007 0.1662 0.7143; 0.1617 0.4139 0.7140; 0.9974 0.6659 0.2184; 0.1704 0.9130 0.2183; 0.0027 0.5005 0.4638; 0.9931 0.6662 0.7122; 0.1666 0.9152 0.7124; 0.3370 0.1671 0.2202; 0.4979 0.4180 0.2181; 0.4961 0.2534 0.4806; 0.3282 0.4993 0.9494; 0.5023 0.7486 0.9571; 0.5016 0.9192 0.2148; 0.5035 0.7490 0.4738; 0.5036 0.9169 0.7151; 0.8354 0.2515 0.9651; 0.6613 0.1745 0.2204; 0.6694 0.0011 0.4650; 0.8357 0.2493 0.4652; 0.6694 0.1679 0.7106; 0.8360 0.4154 0.7099; 0.6668 0.4972 0.9570; 0.8303 0.9213 0.2024; 0.6660 0.4995 0.4740; 0.8310 0.7556 0.4659; 0.6732 0.6668 0.7127; 0.8327 0.9197 0.7253", "Mg": "0.1680 0.4174 0.2172; 0.3358 0.9969 0.9659; 0.3358 0.9976 0.4668; 0.3303 0.1617 0.7123; 0.5001 0.4209 0.7145; 0.3345 0.6714 0.7190; 0.6638 0.0078 0.9659; 0.8303 0.7496 0.9657", "Si": "0.0044 0.5000 0.9644; 0.1641 0.7450 0.9540; 0.1642 0.7451 0.4748; 0.4994 0.2557 0.9495; 0.3350 0.6639 0.2153; 0.3298 0.5024 0.4793; 0.8340 0.4192 0.2195; 0.6656 0.6612 0.2175", "N": "0.0023 0.9966 0.2273; 0.1653 0.2436 0.2215; 0.9990 0.1654 0.4715; 0.1715 0.4242 0.4774; 0.0044 0.0010 0.7232; 0.1542 0.2550 0.7295; 0.9988 0.1644 0.9791; 0.1572 0.4242 0.9703; 0.9824 0.5017 0.2223; 0.1756 0.7381 0.2316; 0.0078 0.6672 0.4709; 0.1554 0.8950 0.4713; 0.9962 0.5017 0.7305; 0.1535 0.7488 0.7235; 0.0174 0.6554 0.9796; 0.1538 0.8928 0.9808; 0.3312 0.9981 0.2230; 0.5007 0.2577 0.2302; 0.3334 0.1767 0.4681; 0.4902 0.4296 0.4692; 0.3321 0.9836 0.7245; 0.5102 0.2496 0.7262; 0.3455 0.1855 0.9833; 0.4970 0.4153 0.9809; 0.3406 0.5135 0.2359; 0.4978 0.7317 0.2335; 0.3219 0.6641 0.4683; 0.5135 0.9077 0.4673; 0.3207 0.4989 0.7164; 0.5140 0.7480 0.7211; 0.3225 0.6689 0.9858; 0.5058 0.9026 0.9853; 0.6697 0.0084 0.2324; 0.8349 0.2644 0.2233; 0.6688 0.1741 0.4726; 0.8367 0.4180 0.4685; 0.6680 0.0047 0.7158; 0.8358 0.2529 0.7271; 0.6588 0.1908 0.9804; 0.8451 0.4249 0.9835; 0.6766 0.4983 0.2284; 0.8240 0.7445 0.2308; 0.6690 0.6625 0.4590; 0.8348 0.9168 0.4775; 0.6804 0.5046 0.7237; 0.8334 0.7486 0.7160; 0.6552 0.6556 0.9947; 0.8403 0.9215 0.9723"}}, "run_times": ["one route's r²SCAN+rVV10 relaxations and elastic bands in our DFT code, with starts and steps from PET-MAD (96 atoms): 1,253 s on 8 vCPUs (Intel Xeon).", "a search for paths with PET-MAD, and its r²SCAN+rVV10 saddles in our DFT code, 2 runs (96 atoms): 2,435 to 4,787 s each on 16 vCPUs (AMD EPYC, Intel Xeon).", "r²SCAN+rVV10 single points in our DFT code, with a search for lower electronic states and Bader charges (96 atoms): 424 s on 8 vCPUs (Intel Xeon).", "the phases, bands and saddle relaxed again in r²SCAN, in our DFT code, with steps from PET-MAD (96 atoms): 838 s on 8 vCPUs (Intel Xeon).", "r²SCAN single points in our DFT code, with a search for lower electronic states (96 atoms): 86 s on 8 vCPUs (Intel Xeon).", "the phases, bands and saddle relaxed again in PBEsol, in our DFT code, with steps from PET-MAD (96 atoms): 561 s on 8 vCPUs (Intel Xeon).", "PBEsol single points in our DFT code, with a search for lower electronic states (96 atoms): 60 s on 8 vCPUs (Intel Xeon).", "the phases, bands and saddle relaxed again in LDA, in our DFT code, with steps from PET-MAD (96 atoms): 305 s on 8 vCPUs (Intel Xeon).", "LDA single points in our DFT code, with a search for lower electronic states (96 atoms): 50 s on 8 vCPUs (Intel Xeon).", "HSE06 single points in our DFT code, with a search for lower electronic states (96 atoms): 559 s on 16 vCPUs (AMD EPYC).", "r²SCAN+rVV10 single points in our DFT code, with a search for lower electronic states and Berry phases (96 atoms): 102 s on 16 vCPUs (Intel Xeon 6975P-C).", "r²SCAN single points in our DFT code, with a search for lower electronic states and Berry phases (96 atoms): 113 s on 8 vCPUs (Intel Xeon).", "PBEsol single points in our DFT code, with a search for lower electronic states and Berry phases (96 atoms): 88 s on 8 vCPUs (Intel Xeon).", "LDA single points in our DFT code, with a search for lower electronic states and Berry phases (96 atoms): 93 s on 8 vCPUs (Intel Xeon)."]}